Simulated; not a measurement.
{"formula": "Fe4O5F3", "space_group": "P1", "property": "magnetic ordering temperature, exchange couplings and magnons", "method": {"name": "r²SCAN linear response, with a classical Monte Carlo", "program": "The DFT code and UppASD 6.0.2"}, "notes": ["These values belong to the calculated collinear order, which may well not be the real one, and another order would have others.", "The spins are turned slightly, with all the electrons free to relax, and the energy is mapped on E = −Σ J e·e over pairs of unit vectors, so a positive J favours parallel spins.", "The response leaves out the U with which the crystal was relaxed.", "The model leaves out anisotropy, which can hold a collinear order against a small gain.", "The Curie–Weiss temperature is much rougher than an ordering temperature, and can have the wrong sign where couplings compete.", "A coupling's neighbours are the number of such pairs that an atom of its first site has, on average.", "An element's sites are numbered as they come in the structure.", "The remaining notes are on the crystal's structure and ground state.", "In our tests on oxides, the gap in r²SCAN with a U missed measured ones by 0.5 eV on average, and was about as often too wide as too narrow.", "r²SCAN+U can choose the wrong magnetic order, or give one to a crystal that really has none."], "caution": "Some of these results are doubtful; see the notes after them.", "structure": {"cell": {"a": 4.654, "b": 5.968, "c": 9.317, "alpha": 89.34, "beta": 85.74, "gamma": 89.21}, "sites": [["Fe", "1a", 0, 0, 0], ["Fe", "1a", 0.0025, 0.5045, 0.5139], ["Fe", "1a", 0.0125, 0.9912, 0.5096], ["Fe", "1a", 0.4546, 0.7538, 0.2364], ["Fe", "1a", 0.4787, 0.7526, 0.7307], ["Fe", "1a", 0.4996, 0.2524, 0.2576], ["Fe", "1a", 0.5494, 0.2353, 0.7687], ["Fe", "1a", 0.9715, 0.5, 0.0129], ["O", "1a", 0.1655, 0.758, 0.0942], ["O", "1a", 0.2015, 0.7446, 0.595], ["O", "1a", 0.2958, 0.4868, 0.3488], ["O", "1a", 0.2886, -0.004, 0.8572], ["O", "1a", 0.3074, 0.0142, 0.3475], ["O", "1a", 0.6809, 0.4939, 0.1625], ["O", "1a", 0.7016, 0.0117, 0.1543], ["O", "1a", 0.6978, 0.4916, 0.6597], ["O", "1a", 0.7044, -0.0027, 0.6533], ["O", "1a", 0.8197, 0.2419, 0.9152], ["F", "1a", 0.204, 0.2569, 0.1007], ["F", "1a", 0.2018, 0.2458, 0.6059], ["F", "1a", 0.2953, 0.4962, 0.8568], ["F", "1a", 0.7804, 0.7415, 0.9044], ["F", "1a", 0.8069, 0.751, 0.4033], ["F", "1a", 0.8066, 0.2497, 0.4094]], "relaxed_in": "r²SCAN+U (U = 2.5 eV on Fe)", "starting_structure": "a calculated one from the Materials Project"}, "values": {"curie_temperature_K": 320, "mean_field_temperature_K": 730, "curie_weiss_temperature_K": -962, "model_keeps_the_order": false, "magnon_bandwidth_meV": null, "mean_spins_with_what_they_induce_μB": {"Fe1": 3.74, "Fe2": 4.69, "Fe3": 4.66, "Fe4": 4.67, "Fe5": 4.61, "Fe6": 3.88, "Fe7": 4.68, "Fe8": 4.76}, "chief_couplings": [{"pair": "Fe2–Fe3", "distance_Å": 2.91, "neighbours": 1, "spins": "parallel", "J_meV": -35.0}, {"pair": "Fe2–Fe3", "distance_Å": 3.06, "neighbours": 1, "spins": "parallel", "J_meV": -0.24}, {"pair": "Fe5–Fe7", "distance_Å": 2.93, "neighbours": 1, "spins": "parallel", "J_meV": -31.4}, {"pair": "Fe5–Fe7", "distance_Å": 3.12, "neighbours": 1, "spins": "parallel", "J_meV": -24.1}, {"pair": "Fe1–Fe8", "distance_Å": 2.99, "neighbours": 1, "spins": "parallel", "J_meV": -18.8}, {"pair": "Fe1–Fe8", "distance_Å": 2.99, "neighbours": 1, "spins": "parallel", "J_meV": -10.4}, {"pair": "Fe4–Fe6", "distance_Å": 3.0, "neighbours": 1, "spins": "parallel", "J_meV": -27.6}, {"pair": "Fe4–Fe6", "distance_Å": 3.0, "neighbours": 1, "spins": "parallel", "J_meV": -11.3}, {"pair": "Fe2–Fe5", "distance_Å": 3.38, "neighbours": 1, "spins": "opposed", "J_meV": -61.0}, {"pair": "Fe2–Fe5", "distance_Å": 3.47, "neighbours": 1, "spins": "opposed", "J_meV": -68.9}, {"pair": "Fe3–Fe5", "distance_Å": 3.39, "neighbours": 1, "spins": "opposed", "J_meV": -68.6}, {"pair": "Fe3–Fe5", "distance_Å": 3.42, "neighbours": 1, "spins": "opposed", "J_meV": -64.9}, {"pair": "Fe1–Fe7", "distance_Å": 3.4, "neighbours": 1, "spins": "opposed", "J_meV": -32.9}, {"pair": "Fe4–Fe8", "distance_Å": 3.41, "neighbours": 1, "spins": "opposed", "J_meV": -52.5}, {"pair": "Fe3–Fe7", "distance_Å": 3.44, "neighbours": 1, "spins": "opposed", "J_meV": -60.8}, {"pair": "Fe2–Fe7", "distance_Å": 3.45, "neighbours": 1, "spins": "opposed", "J_meV": -57.0}, {"pair": "Fe2–Fe4", "distance_Å": 3.54, "neighbours": 1, "spins": "opposed", "J_meV": -34.9}, {"pair": "Fe7–Fe8", "distance_Å": 3.52, "neighbours": 1, "spins": "opposed", "J_meV": -38.1}]}, "ground_state": {"method": "r²SCAN+U", "program": "dft", "energy_above_hull_meV_per_atom": 74, "magnetic_order": "ferrimagnetic"}, "notes_on_the_results": {"notes": ["In this calculation it is an insulator, with a gap of 0.59 eV. That is judged on a k-mesh, between whose points so narrow a gap may close. The moments on O2 (0.16 μB), O3 (0.14 μB), O5 (0.13 μB), O7 (0.13 μB), O8 (0.11 μB), O9 (0.18 μB), F2 (0.14 μB), F4 (0.13 μB) and F5 (0.14 μB) count as induced, and not as spins. Induced moments are by Hirshfeld's partitioning.", "All of one atom's couplings add up to: Fe1 +96.4, Fe2 +201, Fe3 +233, Fe4 +140, Fe5 +232, Fe6 +29.7, Fe7 +143, Fe8 +131 meV. In such a sum each counts as positive where it favours this order. The model fades them out between 7 and 14 Å, and each sum is of the faded ones, though the chief couplings are given whole. Couplings that aren't listed change these sums markedly. In the model, parallel spins lie 196 meV per spin above this order, with the structure held.", "Cooled in UppASD, the model ends in a spiral or canted state, 0.32 meV per spin below this order. That gain is 0.4% of the cooled state's energy. In that state the Fe1–Fe8 pairs at 2.99 Å that are parallel in this order have a mean cosine of +0.82, and the Fe4–Fe6 pairs at 3.00 Å that are parallel in this order have a mean cosine of +0.71.", "In a classical Monte Carlo (UppASD) the cooled state orders at 320 K, against 730 K in mean field. That state isn't the collinear order that was calculated, but is nearly level with it and has no net moment either, so its temperatures are taken for the crystal's.", "The response is on a k-mesh of 108 points, with a smearing of 0.05 eV.", "With the same couplings, quantum spins that all had one S would have mean-field and Curie–Weiss temperatures (S + 1)/S times as large as these classical ones. But the model's moments differ in size, and if the real spins do too, no such factor holds.", "For Cr, Mn, Fe and Ni, r²SCAN's couplings are usually too strong (judging by Alaei et al., arXiv:2504.15764). Classical spins order too low, which partly hides that in the temperature.", "The remaining notes are on the crystal's structure and ground state.", "Another structure of this formula, one from the Materials Project in space group Amm2, lies 8 meV per atom below the crystal."]}, "run_times": {"this_property": ["r²SCAN single point (24 atoms, 72 k-points, spin-polarised, light settings): 37 s on 16 vCPUs (AMD EPYC).", "r²SCAN single point with exchange couplings (24 atoms, 108 k-points, spin-polarised): 8.4 min on 16 vCPUs (Intel Xeon).", "UppASD, classical Heisenberg Monte Carlo temperature scan with the model's ground state (8 spins and 1,450 couplings per cell, supercells of some thousands of spins): 4.8 min on 2 vCPUs (AMD EPYC).", "Together these used 2.6 vCPU-hours."]}}